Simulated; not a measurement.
{"formula": "Au", "space_group": "Fm-3m", "property": "relaxed structure and ground state", "method": {"name": "r²SCANh", "program": "dft", "in_general": "The crystal is relaxed with density functional theory in a plane-wave PAW code, using r²SCANh, a hybrid of r²SCAN with a tenth of exact exchange, with spin. DFT starts from a learned potential's guess (PET-MAD or PET-OMat) where that lies near the starting structure, and from the starting structure too where the guess goes far. A few collinear magnetic orders are tried wherever a moment survives, and the relaxation keeps the starting symmetry unless such an order lowers it. All this is at 0 K, for perfectly ordered crystals, without zero-point energy, spin–orbit coupling, a Hubbard U or long-range dispersion forces. Here r²SCAN relaxes each crystal first and searches its magnetic orders. r²SCANh then relaxes it again on a coarser k-mesh, and its energy is corrected to the usual mesh by the change that r²SCAN shows between the two. That leaves an error of about 2 meV per atom in an insulator, and up to 20 in a metal. Where both functionals give a crystal no moments and a gap of over 0.15 eV, and r²SCAN shows that the coarser mesh displaces its structure, that is corrected in the same way."}, "notes": ["r²SCANh began from r²SCAN's result, and ran on a coarser k-mesh. Its energy is corrected to the usual mesh by the change that r²SCAN shows between the two, which in a metal leaves it uncertain by 5 to 20 meV per atom."], "structure": {"cell": {"a": 4.119}, "sites": [["Au", "4a", 0, 0, 0]], "relaxed_in": "r²SCANh", "starting_structure": "a measured one from the Crystallography Open Database", "before_relaxation": {"space_group": "Fm-3m", "cell": {"a": 4.072}, "sites": [["Au", "4a", 0, 0, 0]]}}, "values": {"volume_Å3_per_atom": 17.47, "density_g_per_cm3": 18.72, "formation_energy_eV_per_atom": 0.0, "band_gap_eV": 0.0, "magnetic_order": "none"}, "measured": ["Measured at 293 K: a = 4.072 Å (Suh et al., Journal of Materials Science, 1988; COD 9013035). The relaxed volume is 3.5% larger."], "notes_on_the_results": {"notes": ["Relaxed Au: space group Fm-3m, 1 atom in the primitive cell, 17.47 Å³ per atom, 18.72 g/cm³", "Neighbours: Au has 12 Au at 2.91 Å [cuboctahedron].", "Formation energy: 0.000 eV per atom, from fcc Au (space group Fm-3m).", "Magnetism: no moments. No lower state with moments came from a search in r²SCAN.", "r²SCAN had relaxed the crystal to 17.54 Å³ per atom.", "Band gap (r²SCANh): none, so it is a metal."]}, "run_times": {"this_calculation": ["r²SCAN single point, 5 runs (1 atom): from 1 s (14×14×14 k-mesh, light settings) to 3 s (14×14×14 k-mesh, spin-polarised, light settings) on 4 vCPUs, summing to 9 s.", "r²SCAN relaxation, 2 runs (1 atom): 7 s (17×17×17 k-mesh, 5 steps) and 10 s (23×23×23 k-mesh, 4 steps) on 4 vCPUs (Intel Xeon).", "r²SCANh relaxation (1 atom, 14×14×14 k-mesh, 4 steps): 51 s on 16 vCPUs (AMD EPYC).", "Together these used 15 vCPU-minutes."]}}